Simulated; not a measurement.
{"title": "Ligand's decomposition on a metal, on bare Ta(110): first Me is adsorbed alone; and in this step it breaks at its C–H bond", "sort": "ligand's decomposition on a metal", "process": "Steps of this sort occur in chemical vapour and atomic layer deposition. These molecules and this surface are one of many combinations that were calculated for comparison, and need not be a working process.", "equation": "Me* → CH₂* + H*", "notation": "A star marks what is bound to the surface.", "surface": "bare Ta(110), carrying the product of CH₄ → Me* + H", "molecules": ["CH₄, methane"], "series": [{"series": "on several surfaces: first Me is adsorbed alone; and in this step it breaks at its C–H bond", "what_changes": "the surface", "here": "bare Ta(110)"}, {"series": "on bare Ta(110): first L is adsorbed alone; and in this step it breaks at its C–H bond", "what_changes": "the ligand L", "here": "Me"}], "method": {"slab": "The slab was cut from the bulk crystal, with 4 atomic layers. The lowest 2 are held at the bulk's places. The cell has r²SCAN+rVV10's own lattice constants. For this record DFT relaxed all but the 32 held atoms of the slab's 68 (Ta₆₄CH₃), in a periodic cell of 11.41 by 11.41 Å at 109° (1.23 nm²) that is 22.5 Å high.", "dft": "Plane-wave PAW DFT in our DFT code, with a cutoff of 510 eV (around which the plane waves fade out), a 3×3 mesh of k-points shifted from Γ by 0.5 and 0.5 of a step, Gaussian smearing of 0.2 eV and a dipole correction. Structures were converged on r²SCAN+rVV10's own forces, to 0.03 eV/Å unless a doubt says otherwise, by our optimiser, in which a learned potential only chooses the next point. Each energy is then a single point with a search for lower electronic states, magnetic ones included. The values in rev-vdW-DF2 and RPBE are such single points on r²SCAN+rVV10's structures, and not those methods' own minima or saddles. RPBE has no dispersion term, so can put a state that dispersion binds, as it does a large adsorbed molecule, far too high.", "search": "Paths were searched with the potential PET-MAD (PET-MAD-S 1.6, learned from r²SCAN without spin), with D3(BJ) added. From 9 choices of reacting atoms it relaxed 217 poses with the bonds half made, tried to climb from 29 of them to saddles, and drove the bonds from 20 other starts, and found 37 paths, repeats included. A second learned potential made 144 further searches for saddles. 5 of the lowest paths were then tried in DFT. The record gives one that runs downhill from the gas if there is one, and otherwise the lowest, preferring those without side reactions. Each saddle has a negative curvature in DFT, and was followed down on both sides. A lower path, or another reaction altogether, may exist.", "zero_point_terms": "They are harmonic, from the vibrations of 7 atoms at and around the reacting bonds, with all the others held. Each is for r²SCAN+rVV10's own states, and needn't suit a method whose value is between others.", "warnings": "The optimiser's points go through the program's interface for dynamics, which can warn of a trajectory's energy whenever the search jumps to an unrelated structure. A real change of electronic state at a given structure shows against its single point, and is then listed as a doubt."}, "known_errors": ["This sort of step passed our check against measurements. Against 3 measured barriers to breaking a C–H bond of an alkyl or of formate, on Cu and Al, with zero-point terms added, r²SCAN+rVV10 was off by 0.17 eV on average (16% of their mean size), and too low in each. On the same structures the error was 0.20 eV (19%) in rev-vdW-DF2, 0.23 eV (22%) in RPBE. Of 2 differences over 0.3 eV between those cases, r²SCAN+rVV10 had the right sign in 2, and was off by 0.21 eV (30%) on average. One reference rests on a desorption peak with an assumed prefactor, and no other bond or metal was checked.", "In 97 random steps of this kind, searched with one potential, a second search with twice the tries found a path more than 0.1 eV lower, or one with no barrier, in 16, where barriers averaged 0.9 eV. Three slower ones hadn't ended, and neither search can find a mechanism that wasn't among its routes.", "On our structures, mostly of non-metals, VASP's single points repeated 133 of r²SCAN+rVV10's barriers to 0.008 eV on average (1% of their mean size), and 159 reaction energies to 0.012 eV (1%). A finer k-mesh moved such values by under 0.01 eV on average (under 1%), and by 0.17 eV at most.", "Energies are electronic ones, extrapolated to no smearing, with no zero-point, thermal or entropy terms and no spin–orbit coupling. They hold for this slab and coverage, and the slab's size wasn't varied for this case."], "reacting_bonds": {"site_and_mechanism": "with the ligand's H brought to a Ta atom bonded to one C and ten Ta", "bonds_to_break": ["C65–H68"], "pairs_that_the_search_drew_together": ["H68–Ta50"], "bonds_free_to_break_or_stay": ["C65–Ta50", "C65–Ta51", "C65–Ta55"]}, "outcome": "One saddle was found on the path.", "values": [{"quantity": "barrier", "definition": "The energy of the saddle less that of the surface before the step. The path itself starts 0.21 eV above the latter, and no barrier between those two was calculated.", "eV": {"r²SCAN+rVV10": 0.3, "rev-vdW-DF2": 0.4, "RPBE": 0.44}, "agreement": "The slab's 2 methods with dispersion span 0.10 eV, or 33% of r²SCAN+rVV10's value.", "zero_point_term_to_add_eV": {"r²SCAN+rVV10": -0.14}}, {"quantity": "reverse barrier", "definition": "The energy of the saddle less that of the path's end.", "eV": {"r²SCAN+rVV10": 1.08, "rev-vdW-DF2": 0.99, "RPBE": 0.98}, "agreement": "The slab's 2 methods with dispersion span 0.09 eV, or 8% of r²SCAN+rVV10's value.", "zero_point_term_to_add_eV": {"r²SCAN+rVV10": -0.01}}, {"quantity": "reaction energy", "definition": "The energy of the path's end less that of the surface before the step. It's negative where the step releases energy. The product is the minimum in which this path ends, and may not be the lowest.", "eV": {"r²SCAN+rVV10": -0.78, "rev-vdW-DF2": -0.59, "RPBE": -0.54}, "agreement": "The slab's 2 methods with dispersion agree on the sign, and span 0.19 eV, or 24% of r²SCAN+rVV10's value. RPBE, without dispersion, has the same sign as r²SCAN+rVV10.", "zero_point_term_to_add_eV": {"r²SCAN+rVV10": -0.13}}, {"quantity": "reaction energy to the lowest product found", "definition": "The same equation's energy, to the lowest product of a separate search over sites and conformers, which a learned potential proposed and DFT relaxed. No path to that product was calculated. This case's series take this value. Its route or site, before it relaxed: with the ligand's H brought to a Ta atom bonded to one C and ten Ta. In it C65 is bonded to H67, H66, Ta50, Ta55, Ta51 and Ta54; H68 is bonded to Ta63, Ta51 and Ta62.", "eV": {"r²SCAN+rVV10": -1.03, "rev-vdW-DF2": -0.83, "RPBE": -0.79}, "agreement": "The slab's 2 methods with dispersion agree on the sign, and span 0.20 eV, or 19% of r²SCAN+rVV10's value. RPBE, without dispersion, has the same sign as r²SCAN+rVV10."}], "rate_constants": {"about": "log₁₀ of rates in s⁻¹ over one saddle at one site, by harmonic transition-state theory. Each takes its method's energies, and r²SCAN+rVV10's quantum vibrations of the atoms that the zero-point terms cover, with those under 50 cm⁻¹ raised to that. The spread is that of the methods with dispersion. It isn't the whole error, since tunnelling, other paths, anharmonic motion and the other atoms' entropy are left out. None is given where a barrier is too low for the theory, or from a molecule that the method binds by under 3kT. They haven't been checked against measurements, and aren't rates of growth or etching.", "tables": [{"of": "From the surface before the step over the saddle.", "rates": [{"celsius": 100, "log10_per_second": {"r²SCAN+rVV10": 10.1, "rev-vdW-DF2": 8.8, "RPBE": 8.3}, "spread_in_decades": 1.3}, {"celsius": 200, "log10_per_second": {"r²SCAN+rVV10": 10.6, "rev-vdW-DF2": 9.6, "RPBE": 9.2}, "spread_in_decades": 1.0}, {"celsius": 300, "log10_per_second": {"r²SCAN+rVV10": 10.9, "rev-vdW-DF2": 10.1, "RPBE": 9.8}, "spread_in_decades": 0.8}, {"celsius": 400, "log10_per_second": {"r²SCAN+rVV10": 11.2, "rev-vdW-DF2": 10.5, "RPBE": 10.2}, "spread_in_decades": 0.7}]}, {"of": "Backwards from the path's end over the saddle.", "rates": [{"celsius": 100, "log10_per_second": {"r²SCAN+rVV10": -1.8, "rev-vdW-DF2": -0.5, "RPBE": -0.4}, "spread_in_decades": 1.3}, {"celsius": 200, "log10_per_second": {"r²SCAN+rVV10": 1.4, "rev-vdW-DF2": 2.4, "RPBE": 2.4}, "spread_in_decades": 1.0}, {"celsius": 300, "log10_per_second": {"r²SCAN+rVV10": 3.4, "rev-vdW-DF2": 4.2, "RPBE": 4.3}, "spread_in_decades": 0.8}, {"celsius": 400, "log10_per_second": {"r²SCAN+rVV10": 4.8, "rev-vdW-DF2": 5.5, "RPBE": 5.6}, "spread_in_decades": 0.7}]}]}, "states": {"about": "All of these are r²SCAN+rVV10's, unless a key names another method. An atom's number is its place in the cell, and a bonded neighbour is any atom within about 1.3 times the sum of the covalent radii, which at a saddle can be a mere contact. Energies count from the surface before the step, with any arriving gas far away. An imaginary wavenumber is from DFT's curvature along a direction that the optimiser's model gave, so its size is a lower limit. Stiff vibrations are the harmonic ones above 1300 cm⁻¹, of the atoms around the reacting bonds alone. A d band's centre is taken from 10 eV below the Fermi level to 5 eV above. The dipole is the whole cell's, and is positive where its positive end is on top.", "in_order": [{"state": "the surface before the step", "is": "a minimum", "energy_eV": 0.0, "lengths_Å": {"C65–H68": 1.11, "H68–Ta50": 3.21, "C65–Ta50": 2.44, "C65–Ta51": 2.41, "C65–Ta55": 2.44}, "stiff_vibrations_per_cm": [1326, 1352, 2755, 2770, 2893], "bonded_neighbours_Å": {"Ta50": "H67 2.27, C65 2.44, 10 Ta at 2.79 to 3.28", "Ta51": "C65 2.41, 10 Ta at 2.80 to 3.30", "Ta55": "H66 2.27, C65 2.44, 10 Ta at 2.79 to 3.28", "C65": "H68 1.11, H67 1.12, H66 1.12, Ta51 2.41, Ta50 2.44, Ta55 2.44", "H68": "C65 1.11"}, "bader_charges_e": {"Ta50": 0.14, "Ta51": 0.18, "Ta55": 0.14, "C65": -0.67, "H68": 0.02}, "work_function_eV": 4.68, "d_band_centres_from_the_fermi_level_eV": {"Ta50": 0.58, "Ta51": 0.53, "Ta55": 0.58}, "dipole_e_Å": 0.25}, {"state": "the path's start", "is": "a minimum", "energy_eV": 0.21, "lengths_Å": {"C65–H68": 1.17, "H68–Ta50": 2.17, "C65–Ta50": 2.39, "C65–Ta51": 2.81, "C65–Ta55": 2.26}, "other_bonds_since_the_reactants": "Ta55–H66 parted"}, {"state": "the saddle", "is": "a saddle", "energy_eV": 0.3, "lengths_Å": {"C65–H68": 1.46, "H68–Ta50": 1.99, "C65–Ta50": 2.32, "C65–Ta51": 2.67, "C65–Ta55": 2.19}, "imaginary_wavenumber_per_cm": 947, "stiff_vibrations_per_cm": [1377, 1386, 2023, 3064], "bonded_neighbours_Å": {"Ta50": "H68 1.99, H67 2.07, C65 2.32, 10 Ta at 2.78 to 3.45", "Ta51": "H68 2.05, C65 2.67, 10 Ta at 2.81 to 3.29", "Ta55": "C65 2.19, 10 Ta at 2.78 to 3.45", "C65": "H66 1.09, H67 1.19, Ta55 2.19, Ta50 2.32, Ta51 2.67, Ta54 2.78", "H68": "Ta50 1.99, Ta51 2.05"}, "bader_charges_e": {"Ta50": 0.19, "Ta51": 0.17, "Ta55": 0.28, "C65": -0.82, "H68": -0.25}, "work_function_eV": 4.72, "dipole_e_Å": 0.22, "other_bonds_since_the_reactants": "Ta54–C65 formed, and Ta55–H66 parted"}, {"state": "the path's end", "is": "a minimum", "energy_eV": -0.78, "lengths_Å": {"C65–H68": 2.65, "H68–Ta50": 2.03, "C65–Ta50": 2.24, "C65–Ta51": 2.72, "C65–Ta55": 2.14}, "stiff_vibrations_per_cm": [1362, 2145, 3019], "bonded_neighbours_Å": {"Ta50": "H68 2.03, H67 2.05, C65 2.24, 10 Ta at 2.80 to 3.42", "Ta51": "H68 2.06, C65 2.72, 10 Ta at 2.81 to 3.33", "Ta55": "C65 2.14, 10 Ta at 2.76 to 3.42", "C65": "H66 1.10, H67 1.18, Ta55 2.14, Ta50 2.24, Ta54 2.60, Ta51 2.72", "H68": "Ta62 1.97, Ta50 2.03, Ta51 2.06"}, "bader_charges_e": {"Ta50": 0.42, "Ta51": 0.3, "Ta55": 0.33, "C65": -1.04, "H68": -0.58}, "work_function_eV": 4.76, "dipole_e_Å": 0.19, "other_bonds_since_the_reactants": "Ta54–C65 and Ta62–H68 formed"}]}, "structures": {"about": "Positions in Å of the reacting groups and the atoms that hold them, with the vacuum along +z. The slab is periodic in its plane, so two bonded atoms may be printed a cell apart. The minima and saddles are r²SCAN+rVV10's.", "the path's start": "Ta50 2.81 8.00 12.91; Ta51 1.90 10.77 12.91; Ta54 5.72 8.06 12.91; Ta55 4.79 10.82 12.91; Ta62 0.00 8.09 12.88; C65 3.85 9.48 14.47; H66 4.12 9.88 15.45; H67 4.14 8.36 14.61; H68 2.69 9.38 14.59", "the saddle": "Ta50 2.80 8.01 12.89; Ta51 1.91 10.74 12.93; Ta54 5.72 8.07 12.93; Ta55 4.80 10.82 12.90; Ta62 -0.01 8.10 12.89; C65 3.81 9.51 14.34; H66 3.85 9.85 15.38; H67 4.04 8.36 14.51; H68 2.36 9.31 14.33", "the path's end": "Ta50 2.81 8.04 12.92; Ta51 1.93 10.70 12.98; Ta54 5.73 8.06 12.93; Ta55 4.82 10.81 12.88; Ta62 -0.03 8.09 12.89; C65 3.96 9.42 14.26; H66 3.96 9.83 15.27; H67 4.08 8.28 14.52; H68 1.35 8.99 13.97"}, "run_times": ["search for the lowest product with the learned potential PET-MAD and D3(BJ), 2 runs (68 to 69 atoms): 141 to 199 s each on 16 vCPUs (AMD EPYC, Intel Xeon).", "first guesses at the step's saddles with the learned potential PET-MAD and D3(BJ), 2 runs (68 to 69 atoms): 121 to 228 s each on 16 vCPUs (AMD EPYC, Intel Xeon).", "relaxations with a learned potential, and not DFT, 2 runs (68 atoms): 17 to 28 s each on one shared H100.", "checks of the proposed structures with the learned potential PET-MAD and D3(BJ), 3 runs (68 to 69 atoms): 12 to 40 s each on 8 vCPUs (AMD EPYC, Intel Xeon).", "r²SCAN+rVV10 relaxation in our DFT code, with the learned potential PET-MAD choosing the steps, 8 runs (64 to 68 atoms): 214 to 527 s each on 16 vCPUs (AMD EPYC, Intel Xeon, Intel Xeon Platinum 8375C).", "r²SCAN+rVV10 single point in our DFT code, with a search for lower electronic states, 11 runs (64 to 68 atoms): 1,048 to 4,955 s each on 16 vCPUs (AMD EPYC, AMD EPYC 9755, Intel Xeon, Intel Xeon 6975P-C, Intel Xeon Platinum 8259CL, Intel Xeon Platinum 8488C).", "r²SCAN+rVV10 relaxation of a molecule in our DFT code, with the learned potential PET-MAD choosing the steps (5 atoms): 12 s on 8 vCPUs (AMD EPYC).", "r²SCAN+rVV10 single point of a molecule in our DFT code, with a search for lower electronic states (5 atoms): 13 s on 8 vCPUs (AMD EPYC).", "search for the step's paths with the learned potential PET-MAD and D3(BJ) (68 atoms): 369 s on 16 vCPUs (Intel Xeon).", "searches for saddles and their ends with a learned potential, and not DFT, 3 runs (68 atoms): 12 to 80 s each on one shared H100.", "turning groups about their bonds, with no energies: 2 s on 4 vCPUs (AMD EPYC).", "r²SCAN+rVV10 search for saddles and their ends in our DFT code, with the learned potential PET-MAD choosing the steps (68 atoms): 8,129 s on 16 vCPUs (Intel Xeon).", "rev-vdW-DF2 single point in our DFT code, with a search for lower electronic states (68 atoms): 550 s on 16 vCPUs (AMD EPYC).", "RPBE single point in our DFT code, with a search for lower electronic states, 2 runs (68 atoms): 674 to 1,972 s each on 16 vCPUs (AMD EPYC, Intel Xeon).", "a run of our DFT code that needed more memory (68 atoms): 527 s on 16 vCPUs (AMD EPYC).", "rev-vdW-DF2 single point in our DFT code, with a search for lower electronic states (68 atoms): 301 s on 32 vCPUs (AMD EPYC).", "rev-vdW-DF2 single points on 2 structures in our DFT code, with a search for lower electronic states (68 atoms): 3,727 s on 16 vCPUs (Intel Xeon Platinum 8259CL).", "RPBE single points on 2 structures in our DFT code, with a search for lower electronic states (68 atoms): 2,146 s on 16 vCPUs (Intel Xeon).", "r²SCAN+rVV10 force constants by finite differences in our DFT code, 3 runs (68 atoms): 4,197 to 7,052 s each on 16 vCPUs (Intel Xeon)."]}